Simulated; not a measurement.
{"formula": "Sr4Zn3In", "space_group": "Pmm2", "property": "electric field gradients and quadrupole couplings", "method": {"name": "r²SCAN", "program": "dft", "known_error": "In our tests on 74 crystals, 83 quadrupole couplings of various elements lay typically 10% from the measured ones, and within 25% four times in five, though small ones can be far off."}, "notes": ["The gradients are for atoms at rest. Vzz is the tensor's principal value of largest size. A coupling is the size of eQVzz/h, for the isotope's tabulated quadrupole moment Q (Stone, IAEA, INDC(NDS)-0833, 2021). A site's number counts its element's sites in the structure's order.", "Spin–orbit coupling is left out, which can move the gradients at and beside In. In our tests it moved some heavy elements' by next to nothing, and Bi's in Bi₂Se₃ by over half."], "caution": "Some of these results are doubtful; see the notes after them.", "structure": {"cell": {"a": 4.77, "b": 4.614, "c": 11.829}, "sites": [["Sr", "1a", 0, 0, 0], ["Sr", "1b", 0, 0.5, 0.4957], ["Sr", "1c", 0.5, 0, 0.7042], ["Sr", "1d", 0.5, 0.5, 0.2158], ["Zn", "1a", 0, 0, 0.3042], ["Zn", "1b", 0, 0.5, 0.7917], ["Zn", "1c", 0.5, 0, 0.4065], ["In", "1d", 0.5, 0.5, 0.9162]], "relaxed_in": "r²SCAN", "starting_structure": "a calculated one from the Alexandria database"}, "values": {"sites": {"Sr1": {"Vzz_1e21_V_per_m2": 3.94, "asymmetry": 0.25, "isotope": "87Sr", "quadrupole_coupling_size_MHz": 29.0, "highest_NQR_line_MHz": 4.81}, "Sr2": {"Vzz_1e21_V_per_m2": -1.61, "asymmetry": 0.66, "isotope": "87Sr", "quadrupole_coupling_size_MHz": 11.8, "highest_NQR_line_MHz": 1.9}, "Sr3": {"Vzz_1e21_V_per_m2": 0.63, "asymmetry": 0.7, "isotope": "87Sr", "quadrupole_coupling_size_MHz": 4.63, "highest_NQR_line_MHz": 0.74}, "Sr4": {"Vzz_1e21_V_per_m2": -1.25, "asymmetry": 0.16, "isotope": "87Sr", "quadrupole_coupling_size_MHz": 9.18, "highest_NQR_line_MHz": 1.53}, "Zn1": {"Vzz_1e21_V_per_m2": -5.9, "asymmetry": 0.44, "isotope": "67Zn", "quadrupole_coupling_size_MHz": 17.4, "highest_NQR_line_MHz": 5.04}, "Zn2": {"Vzz_1e21_V_per_m2": -5.63, "asymmetry": 0.82, "isotope": "67Zn", "quadrupole_coupling_size_MHz": 16.6, "highest_NQR_line_MHz": 4.52}, "Zn3": {"Vzz_1e21_V_per_m2": -5.51, "asymmetry": 0.54, "isotope": "67Zn", "quadrupole_coupling_size_MHz": 16.2, "highest_NQR_line_MHz": 4.64}, "In": {"Vzz_1e21_V_per_m2": -9.57, "asymmetry": 0.78, "Vzz_axis": "along a", "isotope": "115In", "quadrupole_coupling_size_MHz": 179, "highest_NQR_line_MHz": 28.3}}}, "ground_state": {"method": "r²SCAN", "program": "dft", "energy_above_hull_meV_per_atom": 39, "magnetic_order": "none"}, "notes_on_the_results": {"notes": ["By Löwdin's projections, In's p orbital along the axis of Vzz holds 1.03 electrons, and the two across it 0.90 each on average. These counts move charge from anions to cations, so they compare only between sites with like neighbours, and to about 0.03 electron. In our tests an imbalance of under 0.2 electron followed the gradient poorly.", "At Sr1, Sr2, Sr3, Sr4, Zn1, Zn2 and Zn3, a coarser mesh of k-points may change the gradient by up to a quarter, or by 0.04 × 10²¹ V/m² where it is small.", "Where the asymmetry is near 1, Vzz's sign and axis say little."]}, "run_times": {"this_property": ["r²SCAN single point with electric field gradients, 2 runs (8 atoms): 21 s (720 k-points) and 41 s (1,560 k-points) on 16 vCPUs (AMD EPYC).", "r²SCAN single point (8 atoms, 336 k-points): 45 s on 4 vCPUs (AMD EPYC).", "Together these used 20 vCPU-minutes."]}}